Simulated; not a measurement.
{"formula": "Pd4SnSb", "space_group": "C2/m", "property": "Mössbauer parameters", "of": {"nucleus": "121Sb"}, "method": {"name": "r²SCAN", "program": "dft", "known_error": "In our tests its isomer shifts missed 16 measured ones by 0.5 mm/s on average, and its quadrupole couplings missed 83 measured ones of various elements, three of them Sb's, by 10% in the median."}, "notes": ["The parameters are for atoms at rest. Velocities are for the γ ray of 37.13 keV. The coupling is eQVzz, for the ground level's tabulated quadrupole moment Q of −543 mb (Stone, IAEA, INDC(NDS)-0833, 2021).", "The isomer shift is against InSb, from the density at the nucleus by a straight line that is fitted to the measured shifts of 16 sites. In our tests that line put InSb itself at +0.47 mm/s, and not at zero. How well it ranks similar crystals hasn't been tested.", "Spin–orbit coupling is left out, which can move the gradients at and beside Sn and Sb. In our tests it moved some heavy elements' by next to nothing, and Bi's in Bi₂Se₃ by over half."], "structure": {"cell": {"a": 8.096, "b": 4.645, "c": 5.657, "beta": 90.69}, "sites": [["Pd", "4i", 0.1728, 0, 0.5929], ["Pd", "4i", 0.3296, 0, 0.0942], ["Sn", "2a", 0, 0, 0], ["Sb", "2d", 0, 0.5, 0.5]], "relaxed_in": "r²SCAN", "starting_structure": "a calculated one from the Alexandria database"}, "values": {"sites": {"Sb": {"isomer_shift_mm_per_s": 0.44, "quadrupole_coupling_mm_per_s": -7.37, "Vzz_1e21_V_per_m2": 16.8, "asymmetry": 0.7, "Vzz_axis": "at 49° to its shortest bond (to Pd)"}}}, "ground_state": {"method": "r²SCAN", "program": "dft", "energy_above_hull_meV_per_atom": 63, "magnetic_order": "none"}, "notes_on_the_results": {"notes": ["By Löwdin's projections, Sb's valence shell holds 1.60 s and 3.26 p electrons, of which the p orbital along the axis of Vzz holds 0.97 electrons, and the two across it 1.14 each on average. These counts move charge from anions to cations, so they compare only between sites with like neighbours, and to about 0.03 electron. In our tests an imbalance of under 0.2 electron followed the gradient poorly. In a few test crystals an s electron was worth about −19 mm/s of shift, and a p electron +1.", "The remaining notes are on the crystal's structure and ground state.", "Another structure of this formula, one from Alexandria in space group Pnma, lies 50 meV per atom below the crystal."]}, "run_times": {"this_property": ["r²SCAN single point with electric field gradients, 2 runs (6 atoms): 17 s (1,764 k-points) and 26 s (3,888 k-points) on 16 vCPUs (AMD EPYC).", "r²SCAN single point (6 atoms, 847 k-points): 38 s on 4 vCPUs (AMD EPYC).", "Together these used 14 vCPU-minutes."]}}